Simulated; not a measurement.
{"formula": "Ba4IrSe", "space_group": "C2/m", "property": "Mössbauer parameters", "of": {"nucleus": "193Ir"}, "method": {"name": "r²SCAN+rVV10", "program": "dft", "known_error": "These runs use's own PAW data, which differ from the ground state's."}, "notes": ["Spin–orbit coupling is left out, which can move the gradients at and beside Ir. In our tests it moved some heavy elements' by next to nothing, and Bi's in Bi₂Se₃ by over half."], "structure": {"cell": {"a": 15.542, "b": 4.558, "c": 8.062, "beta": 101.07}, "sites": [["Ba", "4i", 0.1102, 0, 0.346], ["Ba", "4i", 0.3895, 0, 0.1174], ["Ir", "2a", 0, 0, 0], ["Se", "2d", 0, 0.5, 0.5]], "relaxed_in": "r²SCAN+rVV10", "starting_structure": "a calculated one from the Alexandria database"}, "values": {"sites": {"Ir": {"isomer_shift_mm_per_s": 3.08, "quadrupole_splitting_mm_per_s": 1.91, "Vzz_1e21_V_per_m2": 12.2, "asymmetry": 0.31, "Vzz_axis": "towards a neighbouring Ba"}}}, "ground_state": {"method": "r²SCAN+rVV10", "program": "dft", "energy_above_hull_meV_per_atom": 90, "magnetic_order": "none"}, "notes_on_the_results": {"notes": ["The parameters are for atoms at rest. Velocities are for the γ ray of 73 keV. The splitting has the sign of eQVzz, for the ground level's tabulated quadrupole moment Q of +751 mb (Stone, IAEA, INDC(NDS)-0833, 2021).", "By Löwdin's projections in the DFT code, Ir's d orbitals hold 8.36 electrons, and dxy + dx²−y² − (dxz + dyz)/2 − dz² is +0.07, with z along the axis of Vzz. These counts move charge from anions to cations, so they compare only between sites with like neighbours, and to about 0.03 electron. A positive imbalance makes Vzz more positive, but uneven p orbitals, which aren't counted, often outweigh it.", "The isomer shift is against Ir metal, from the density at the nucleus by a straight line that is fitted to the measured shifts of 7 sites. So few sites make the known error itself unsure, and five of them are complex ions, which we calculated in salts of our own choice."]}, "run_times": {"this_property": ["r²SCAN+rVV10 single point with electric field gradients (6 atoms, 1,536 k-points): 4.6 min on 4 vCPUs (Intel Xeon).", "r²SCAN+rVV10 single point with electric field gradients on a coarser k-mesh as a check (6 atoms, 756 k-points): 2.2 min on 4 vCPUs (Intel Xeon).", "r²SCAN+rVV10 single point (6 atoms, 384 k-points, spin-polarised): 2.0 min on 16 vCPUs (AMD EPYC).", "Together these used 60 vCPU-minutes."]}}